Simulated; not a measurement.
{"formula": "Sc3GaO6", "space_group": "Cmc2_1", "property": "Bader charges", "method": {"name": "r²SCAN, with Bader's analysis of the density", "program": "our DFT code", "known_error": "In our tests on over 100 crystals, our DFT code's and VASP's mean charges of an element differed by 0.01 e in the median, and by about 0.3 e at most, in perchlorates, where our DFT code's match a calculation with all the electrons."}, "notes": ["A Bader charge is not an oxidation state: in a salt it's usually smaller, and in an alloy it also counts how the atoms share the space.", "Our own script averages the atoms' charges, and gives any maximum of the density on a bond between two like atoms of a non-metal or metalloid to those atoms.", "The remaining notes are on the crystal's structure and ground state.", "The gap in r²SCAN is typically 20 to 30% too narrow, by our tests."], "caution": "The crystal's structure or ground state is in some doubt; see the notes after the results.", "values": {"mean_charges_e": {"Sc": 2.11, "Ga": 1.87, "O": -1.37}, "mean_basin_volumes_Å3": {"Sc": 8.4, "Ga": 8.8, "O": 12.7}}, "structure": {"cell": {"a": 8.285, "b": 10.42, "c": 5.117}, "sites": [["Sc", "4a", 0, 0.0995, 0], ["Sc", "8b", 0.1929, 0.3967, 0.0573], ["Ga", "4a", 0, 0.3038, 0.5798], ["O", "4a", 0, 0.2844, 0.227], ["O", "4a", 0, 0.4625, 0.7453], ["O", "8b", 0.1617, 0.0236, 0.2779], ["O", "8b", 0.1639, 0.2288, 0.7737]], "relaxed_in": "r²SCAN", "starting_structure": "a calculated one from the Alexandria database"}, "ground_state": {"method": "r²SCAN", "program": "our DFT code", "energy_above_hull_meV_per_atom": 61, "magnetic_order": "none"}, "notes_on_the_results": {"notes": ["The remaining notes are on the crystal's structure and ground state.", "Another structure of this formula, one from Alexandria in space group R-3, lies 50 meV per atom below the crystal."]}, "run_times": {"this_property": ["Our DFT code, r²SCAN single point with Bader charges (20 atoms, 192 k-points): 40 s on 4 vCPUs (AMD EPYC)."]}}